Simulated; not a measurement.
{"formula": "LaCu6Al6", "space_group": "Immm", "property": "orbital make-up of the electronic states", "method": {"name": "r²SCAN, with Löwdin's projections of the states", "program": "our DFT code", "known_error": "In our tests on 61 crystals, our DFT code and VASP agreed within 0.05 eV on a centre and 1 point on a share nine times in ten, but another choice of orbitals often changes a share by 10 to 60% of itself, and typically moves a centre by 0.1 eV, or by 0.3 for an early metal's d and 0.7 for a metal's p."}, "notes": ["Our DFT code projects the states on free atoms' orbitals, made orthogonal by Löwdin's method, and our own script averages over energy, so counts and shares are approximate.", "A shell's centre is the mean energy of the middle 80% of its filled states, over all its element's atoms, and its marks are the means around their 10% and 90% points. Its count includes its share of the bonds, so a formally empty shell has one too.", "Energies are from the Fermi level, and states are counted down to −12 eV, or −17 for La 5d and Al 3p. A shell may have gaps between its marks, so its centre is a mean and needn't be a level. Weight in a distant band can pull a mark far out, and the centre too.", "Densities of states are of both spins, and are converged to about 5%, except beside narrow peaks and in dips. Those at the Fermi level are averaged over about 0.1 eV, so beside a steep edge they take in its tail.", "The rest of the states lies in shells that aren't named, such as most elements' outer s, or in no orbital, as between the atoms. Most metals' empty p shells aren't projected on, so their neighbours' counts and shares take in part of that weight.", "The d shell of La is wide enough to take in part of the neighbours' states, so its weight in the filled states and at the Fermi level can be too high.", "The f shell of La is empty in the free atom, so its count is mixed in from other states, and its weight in the filled states and at the Fermi level depends much on the projection."], "structure": {"cell": {"a": 5.016, "b": 8.69, "c": 8.842}, "sites": [["La", "2a", 0, 0, 0], ["Cu", "4h", 0, 0.2647, 0.5], ["Cu", "8k", 0.25, 0.25, 0.25], ["Al", "4g", 0, 0.3486, 0], ["Al", "4i", 0, 0, 0.3521], ["Al", "4j", 0.5, 0, 0.2124]], "relaxed_in": "r²SCAN", "starting_structure": "a calculated one from the Alexandria database"}, "values": {"filled_shells": {"La 5d": {"electrons_per_atom": 2.9, "centre_eV": -2.51, "lower_mark_eV": -6.2, "upper_mark_eV": -0.5}, "La 4f": {"electrons_per_atom": 0.2, "centre_eV": -2.21, "lower_mark_eV": -4.9, "upper_mark_eV": -0.3}, "Cu 3d": {"electrons_per_atom": 9.7, "centre_eV": -3.56, "lower_mark_eV": -4.7, "upper_mark_eV": -2.4}, "Al 3p": {"electrons_per_atom": 2.4, "centre_eV": -3.76, "lower_mark_eV": -8.2, "upper_mark_eV": -0.8}}, "states_at_the_fermi_level_per_eV_per_atom": 0.25, "mean_states_per_eV_per_atom_in_ranges_from_the_fermi_level": {"−1.5 to 0 eV": 0.42, "−0.3 to 0 eV": 0.25, "0 to 0.3 eV": 0.25, "0 to 1.5 eV": 0.24}, "shares_at_the_fermi_level_percent": {"Al 3p": 46, "La 5d": 17, "Cu 3d": 15, "La 4f": 2, "the rest": 20}, "states_at_the_fermi_level_per_eV_per_atom_of_its_element": {"La 5d": 0.53, "La 4f": 0.066, "Cu 3d": 0.081, "Al 3p": 0.25}}, "ground_state": {"method": "r²SCAN", "program": "our DFT code", "energy_above_hull_meV_per_atom": 35, "magnetic_order": "none"}, "notes_on_the_results": {"notes": ["Within 1.5 eV of the Fermi level the density of states, per eV and atom and averaged over about 0.1 eV, is highest (0.63) at −1.25 eV. Within 1.5 eV of the Fermi level it is lowest (0.22) at +0.80 eV."]}, "run_times": {"this_property": ["Our DFT code, r²SCAN single point with density of states (13 atoms, 8×8×8 k-mesh, 15×15×15 k-mesh for the density of states): 54 s on 16 vCPUs (AMD EPYC)."]}}